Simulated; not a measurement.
{"formula": "LaAlO3", "space_group": "I4/mcm", "property": "Seebeck coefficient against doping and temperature", "of": {"carriers": "holes"}, "method": {"name": "Boltzmann equation at a constant relaxation time, on r²SCAN's bands with spin–orbit coupling", "program": "The DFT code and BoltzTraP2 26.3.1", "known_error": "In our only tests with gaps over 1 eV in r²SCAN, on three oxides and TiCoSb, whose gaps reach 2.2 eV, it fell short of all 14 measured coefficients, typically by a third."}, "notes": ["BoltzTraP2 interpolated the bands from 202 k-points that symmetry leaves distinct, and misses further points near the edges by about 2 meV.", "Each mass is that of one parabolic band with as many holes and the same conductivity or Seebeck coefficient.", "The values without an axis are for grains of all orientations side by side.", "While one sign of carrier conducts, the coefficient depends on how the relaxation time changes with energy, and not on its length. The second set of values has scattering in proportion to the density of states, which in doped crystals missed measurements by more, nearly always falling short, and sometimes had the wrong sign.", "Doping only moves the Fermi level in the static crystal's bands, which is crude at 10²¹ per cm³. Phonon drag and polarons are left out, and whether the crystal can be so doped or so heated isn't calculated.", "The remaining notes are on the crystal's structure and ground state.", "A measured crystal that otherwise matches it is reported with a distortion to a lower symmetry, which the calculated one lacks.", "The gap in r²SCAN is typically 20 to 30% too narrow, by our tests."], "caution": "Some of these results are doubtful; see the notes after them.", "values": {"net_doping_per_cm3": [1e+18, 1e+19, 1e+20, 1e+21], "seebeck_coefficient_microvolt_per_K": {"300 K": [703, 506, 322, 167], "600 K": [832, 634, 436, 246], "900 K": [883, 685, 487, 292]}, "seebeck_coefficient_with_scattering_by_density_of_states_microvolt_per_K": {"300 K": [541, 344, 161, 59], "600 K": [702, 504, 310, 145], "900 K": [794, 596, 400, 218]}, "seebeck_coefficient_by_axis_microvolt_per_K": {"a": {"300 K": [681, 485, 302, 160], "600 K": [825, 627, 430, 243], "900 K": [882, 684, 486, 291]}, "c": {"300 K": [759, 561, 367, 180], "600 K": [844, 646, 448, 252], "900 K": [886, 688, 490, 293]}}, "conductivity_over_relaxation_time_1e18_per_ohm_m_s": {"300 K": [0.016, 0.16, 1.5, 14], "600 K": [0.013, 0.13, 1.2, 12], "900 K": [0.011, 0.11, 1.1, 10]}, "conductivity_over_relaxation_time_by_axis_1e18_per_ohm_m_s": {"a": {"300 K": [0.017, 0.17, 1.6, 13], "600 K": [0.012, 0.12, 1.2, 11], "900 K": [0.01, 0.1, 1.0, 9.7]}, "c": {"300 K": [0.013, 0.13, 1.4, 16], "600 K": [0.014, 0.14, 1.4, 13], "900 K": [0.012, 0.12, 1.2, 12]}}, "fermi_level_below_the_valence_band_top_eV": {"300 K": [-0.12, -0.06, 0.0, 0.08], "600 K": [-0.34, -0.22, -0.1, 0.03], "900 K": [-0.58, -0.4, -0.22, -0.04]}, "conductivity_mass_in_electron_masses": {"300 K": [1.8, 1.8, 1.8, 2.0], "600 K": [2.2, 2.2, 2.3, 2.4], "900 K": [2.6, 2.6, 2.6, 2.7]}, "seebeck_mass_in_electron_masses": {"300 K": [5.1, 5.1, 5.6, 7.2], "600 K": [6.9, 6.9, 6.9, 7.1], "900 K": [6.8, 6.8, 6.8, 6.8]}, "highest_power_factor_over_relaxation_time_1e10_W_per_m_K2_s": {"300 K": 39, "600 K": 73, "900 K": 88}, "doping_at_that_power_factor_per_cm3": {"300 K": 1e+21, "600 K": 1e+21, "900 K": 1e+21}, "seebeck_coefficient_at_that_power_factor_microvolt_per_K": {"300 K": 167, "600 K": 246, "900 K": 292}, "gap_of_these_bands_eV": 4.06}, "structure": {"cell": {"a": 5.353, "c": 7.608}, "sites": [["La", "4b", 0, 0.5, 0.25], ["Al", "4c", 0, 0, 0], ["O", "4a", 0, 0, 0.25], ["O", "8h", 0.225, 0.725, 0]], "relaxed_in": "r²SCAN", "starting_structure": "a calculated one from the Materials Project"}, "ground_state": {"method": "r²SCAN", "program": "dft", "energy_above_hull_meV_per_atom": 0, "magnetic_order": "none"}, "notes_on_the_results": {"notes": ["The bands have a gap of 4.06 eV, against a gap of 4.06 eV without spin–orbit coupling. r²SCAN puts empty f bands too low and filled ones too high, so these results would be unreliable if the narrow f bands of La lay near a band edge, which this calculation doesn't tell.", "Within 0.3 eV of their top, the valence bands have maxima at the zone-boundary point k = (0, 0, 1) (one valley), at Γ (one valley, 0.06 eV lower), at Γ (one valley, shared by 3 bands, 0.09 eV lower) and at Γ (one valley, 0.22 eV lower). Here k is in the reciprocal axes of the conventional cell. Valleys with a barrier of under 15 meV between them count as one.", "The highest power factor is sought among the dopings of 10¹⁷ to 10²¹ per cm³ that give the coefficient the carriers' own sign, and leave the Fermi level within 0.5 eV of the gap. At 300, 600 and 900 K it is still rising at one of those limits."]}, "run_times": {"this_property": ["r²SCAN+SOC single point with band energies, 2 runs (10 atoms, 75 k-points): 6 s (bands at 40 k-points) and 17 s (bands at 178 k-points) on 16 vCPUs (AMD EPYC).", "r²SCAN+SOC single point with band energies (10 atoms, 75 k-points, bands at 16 k-points): 7 s on 4 vCPUs (AMD EPYC).", "BoltzTraP2, band interpolation and Boltzmann transport (10 atoms, 10 bands, 202 irreducible k-points): 11 s on 4 vCPUs (Intel Xeon).", "BoltzTraP2, band interpolation and search for valleys (10 atoms, 10 bands, 202 irreducible k-points): 6 s on 4 vCPUs (AMD EPYC).", "Together these used 7.7 vCPU-minutes."]}}